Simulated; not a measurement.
{"formula": "La5CoGa2", "space_group": "Pbam", "property": "optical response and colour of a metal", "method": {"name": "r²SCAN", "program": "dft", "known_error": "In our tests on 21 metals, its reflectance near 633 nm missed the measured one by 4 percentage points in the median, but by 19 to 28 in copper, TiN and AuAl₂, and in an earlier test by 38 in VN."}, "notes": ["The spectrum is that of independent particles, without local fields or spin–orbit coupling. The free electrons' damping isn't calculated, but taken as 0.1 eV. The transitions between bands are smeared by 0.1 eV, and their lifetimes, which would smooth peaks and dips, are left out.", "A reflectance is a flat surface's at normal incidence, and the colour is that of its mirror reflection in daylight. They and ε are means over polarisations. The film is free-standing and has that mean ε, and the sunlight is AM1.5G. The sphere is far smaller than the wavelength, and a value for a range is a mean over photon energy. The dip is the lowest clear local minimum from 390 to 750 nm, and its place is only rough.", "r²SCAN misplaces the f levels of La, so the transitions from or to them are unreliable.", "The lowest plasmon is taken as the first energy at which ε₁ rises through zero with an ε₂ under 2, or under 5 if that zero is sharp. The strongest peak of energy loss can lie far higher. Over 8 eV ε₁ often grazes zero, so the plasmon can be many eV wide, and another zero could have counted. Its energy hasn't been tested against measurement.", "The remaining notes are on the crystal's structure and ground state.", "r²SCAN puts the magnetic metals Cr, Fe and Co too low in energy beside many of their compounds, so one that has been made can seem unstable, most of all where that element is among its competing phases."], "structure": {"cell": {"a": 8.171, "b": 11.788, "c": 4.807}, "sites": [["La", "2a", 0, 0, 0], ["La", "4g", 0.1322, 0.3055, 0], ["La", "4h", 0.1853, 0.5761, 0.5], ["Co", "2c", 0, 0.5, 0], ["Ga", "4h", 0.078, 0.8366, 0.5]], "relaxed_in": "r²SCAN", "starting_structure": "a calculated one from the Alexandria database"}, "values": {"unscreened_plasma_energy_of_free_electrons_eV": 1.97, "least_unscreened_plasma_energy_over_polarisations_eV": 1.68, "polarisation_of_plasmon_and_onset": "along c", "lowest_plasmon_eV": 11.14, "interband_onset_eV": null, "reflectance_percent": {"450 nm": 60, "550 nm": 57, "633 nm": 55, "650 nm": 56}, "permittivity_at_633_nm": {"ε1": -1.2, "ε2": 21}, "dip_in_reflectance": {"wavelength_nm": 610, "reflectance_percent": 55}, "interband_ε2": {"0.5 eV": 77, "0.75 eV": 55, "1 eV": 38, "1.25 eV": 34, "1.5 eV": 25, "2 eV": 21, "3 eV": 10, "5 eV": 5.5}, "plasmonic_quality_−ε1/ε2_at_633_nm": 0.06, "colour_CIELAB": {"L*": 80, "a*": 0, "b*": -2, "C*": 2}, "sunlight_absorbed_by_an_opaque_piece_percent": 40, "daylight_through_a_10_nm_film_percent": 22, "width_of_hyperbolic_range_eV": 0.0, "absorption_of_a_small_sphere_in_water_um2_per_um3": {"400 to 700 nm": 16, "700 to 1350 nm": 4.9}, "mean_interband_ε2_from_800_to_2500_nm": 44}, "ground_state": {"method": "r²SCAN", "program": "dft", "energy_above_hull_meV_per_atom": 25, "magnetic_order": "none"}, "notes_on_the_results": {"notes": ["The free electrons' plasma energy is 1.97 eV (1.7 along a, 2.1 along b and 2.1 along c). The plasmon is given for light polarised along c, where the crystal conducts best. That polarisation's ε₁ first rises through zero at 2.07 eV, but with an ε₂ of 14 that is too damped to count as a plasmon. The lowest zero that is sharp, or has little loss, is the plasmon at 11.14 eV.", "For light polarised along c, the ε₂ of the transitions between bands is already over 1 at 0.3 eV, the lowest energy that is looked at, so no onset is given. A clear window, in which it stays under 1 just above the plasmon, is looked for only where the plasmon lies under 5 eV.", "At 633 nm, by axis, ε is 0.64 + 25i along a, −2.5 + 24i along b and −1.8 + 14i along c. Depending on the polarisation, it reflects 57% along a, 59% along b and 51% along c, a contrast of 8 points.", "The absorption of a small sphere of it in water has no strong, clear peak between 0.5 and 5 eV, but rises to 94 μm² per μm³ by 5 eV. The sphere's plasmon needs ε₁ near −3.5 and a small ε₂.", "From 0.3 eV, the lowest energy that is looked at, to 2.00 eV, ε₁ is negative for one polarisation and positive for another, and that is the widest of several such stretches. But to count as hyperbolic it has to be larger in size than ε₂ in both, and no such range is 0.05 eV wide. Within that stretch it comes nearest at 1.08 eV, where ε is 14 + 33i along a, −13 + 43i along b and −1.7 + 30i along c."]}, "run_times": {"this_property": ["r²SCAN single point with independent-particle optics (16 atoms, 144 k-points, 72-point k-mesh for the optics, 354 bands, k·p interpolation between the k-points): 1.8 min on 16 vCPUs (AMD EPYC)."]}}